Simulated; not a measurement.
{"formula": "TlMnBr2Cl", "space_group": "P4/mmm", "property": "electric field gradients and quadrupole couplings", "method": {"name": "r²SCAN+U+rVV10 (U = 1.7 eV on Mn)", "program": "dft", "known_error": "In our tests on 74 crystals, none a known magnet or with a U, 83 quadrupole couplings lay typically 10% from the measured ones, but small ones can be far off, and in four salts with nearly degenerate d orbitals Fe's Mössbauer splittings were mostly 1.6 to 3 times too large."}, "notes": ["The gradients are for atoms at rest. Vzz is the tensor's principal value of largest size. A coupling is the size of eQVzz/h, for the isotope's tabulated quadrupole moment Q (Stone, IAEA, INDC(NDS)-0833, 2021).", "Spin–orbit coupling is left out, which can move the gradients at and beside Tl. In our tests it moved some heavy elements' by next to nothing, and Bi's in Bi₂Se₃ by over half.", "We haven't compared a gradient at Tl with measurement, so the known error doesn't cover it.", "The gradients are those of the magnetic state, whose order, uneven filling of the orbitals or slight distortion can give a site a gradient or an asymmetry that the structure's symmetry forbids. Where it makes a site's atoms differ, the largest is given. An NQR line leaves out the hyperfine field of that order, which would split it.", "The remaining notes are on the crystal's structure and ground state.", "In our tests on five chlorides and bromides, the gap in r²SCAN with a U was up to 1.5 eV too narrow.", "With spin–orbit coupling a gap in r²SCAN+U+rVV10 is usually too narrow, so it needn't be nearer the real one than the gap without.", "r²SCAN+U+rVV10 can choose the wrong magnetic order, or give one to a crystal that really has none."], "structure": {"cell": {"a": 5.319, "c": 4.907}, "sites": [["Tl", "1a", 0, 0, 0], ["Mn", "1d", 0.5, 0.5, 0.5], ["Br", "2e", 0, 0.5, 0.5], ["Cl", "1c", 0.5, 0.5, 0]], "relaxed_in": "r²SCAN+U+rVV10 (U = 1.7 eV on Mn)", "starting_structure": "a calculated one from the Alexandria database"}, "values": {"sites": {"Tl": {"Vzz_1e21_V_per_m2": -2.2, "asymmetry": 0.0}, "Mn": {"Vzz_1e21_V_per_m2": -2.21, "asymmetry": 0.0, "isotope": "55Mn", "quadrupole_coupling_size_MHz": 17.7, "highest_NQR_line_MHz": 5.3}, "Br": {"Vzz_1e21_V_per_m2": 16.7, "asymmetry": 0.15, "isotope": "79Br", "quadrupole_coupling_size_MHz": 124, "highest_NQR_line_MHz": 62.4}, "Cl": {"Vzz_1e21_V_per_m2": 10.4, "asymmetry": 0.0, "Vzz_axis": "along c (towards a neighbouring Mn)", "isotope": "35Cl", "quadrupole_coupling_size_MHz": 20.6, "highest_NQR_line_MHz": 10.3}}}, "ground_state": {"method": "r²SCAN+U+rVV10", "program": "dft", "energy_above_hull_meV_per_atom": 41, "magnetic_order": "antiferromagnetic"}, "notes_on_the_results": {"notes": ["By Löwdin's projections, Cl's p orbital along the axis of Vzz holds 1.80 electrons, and the two across it 1.92 each on average. These counts move charge from anions to cations, so they compare only between sites with like neighbours, and to about 0.03 electron. In our tests an imbalance of under 0.2 electron followed the gradient poorly."]}, "run_times": {"this_property": ["r²SCAN+U+rVV10 single point with electric field gradients (10 atoms, 5×5×5 k-mesh, spin-polarised): 32 s on 4 vCPUs (Intel Xeon).", "r²SCAN+U+rVV10 single point (10 atoms, 5×5×5 k-mesh, spin-polarised): 39 s on 4 vCPUs (Intel Xeon).", "Together these used 4.7 vCPU-minutes."]}}